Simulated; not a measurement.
{"series": "Ti(CH3CH(CH2)CH3)(CH3)Cl2* + H* → Ti(CH3)Cl2* + CH3CH(CH3)CH3* (CH3CH(CH2)CH3 is isobutyl, C4H9), on the clean faces of conductors", "what_changes": "the face", "about": "These values are gathered from the members' own records, and the series may have further members that aren't given here. A pair of members is compared in the methods that have both. The methods disagree on it if two put it in opposite orders, each by more than any stated margin, and it's otherwise too close to tell if one is within that margin. Signs are counted likewise. A percentage is null where the mean size is within the margin. Agreement between methods doesn't show that they're right.", "quantities": [{"quantity": "the reaction's energy, in eV", "methods_and_checks": ["Plane-wave PAW DFT. rev-vdW-DF2 made the structures and vibrations, from starts that learned potentials proposed, and r²SCAN+rVV10, optB88-vdW and RPBE are single points on those structures. optB88-vdW is close kin to rev-vdW-DF2, so their agreement shows little, and RPBE has no dispersion, so it binds large fragments too weakly. A star marks what is adsorbed. Each fragment is alone in its cell on a clean face, where a film that grows is crowded and rough. Energies are electronic, with no zero-point energy unless they say so. Against 9 binding energies of H, O and small molecules on Ru, Rh and Ir, derived from measurements, the mean absolute error was 0.33 eV (29% of the mean size) in rev-vdW-DF2, 0.49 (43%) in r²SCAN+rVV10, 0.33 (29%) in optB88-vdW and 0.29 (25%) in RPBE. In rev-vdW-DF2, all of them were too strong. RPBE's error is mostly that of NH₃ and two alkanes, which it binds too weakly or not at all. In rev-vdW-DF2, 7 differences between them of over 0.2 eV (0.61 on average) were 25% off, and 100% had the right sign. So rev-vdW-DF2 missed our pass mark (0.2 eV and 25%, with differences under 50% off and 85% right in sign). Trends between faces are barely tested. No measured case had a halogen, a precursor or a large ligand, or was on Mo or a compound. In all 26 whole reactions that were checked against tabulated enthalpies (of metal halides, carbonyls and RuO₄), all four methods put the way from the gaseous precursor to the film too far uphill, by a mean 1.6 to 1.9 eV a molecule (47% to 57% of the mean size). Their spread doesn't show this error, and how it's shared among the steps is unknown."], "members": [{"member": "Al₃Ti(110)", "note": "Ti(CH3)Cl2* has a moment in r²SCAN+rVV10 that differs from rev-vdW-DF2's by over 2 μB, so that energy may include the slab's own magnetism.", "rev-vdW-DF2": -0.34, "r²SCAN+rVV10": -0.45, "optB88-vdW": -0.36, "RPBE": -0.92}, {"member": "γ-TiAl(110)", "note": "Ti(CH3)Cl2* has a moment, but r²SCAN+rVV10 would make the whole slab a magnet. So that method ran without spin, and its energy includes rev-vdW-DF2's change with spin, of -0.01 eV. Ti(CH3)Cl2* has a moment in RPBE that differs from rev-vdW-DF2's by over 2 μB, so that energy may include the slab's own magnetism.", "rev-vdW-DF2": 0.08, "r²SCAN+rVV10": 0.17, "optB88-vdW": 0.06, "RPBE": -0.52}], "agreement": {"margin": 0.05, "all methods but RPBE": {"on_each_member's_sign": {"agree": 2, "disagree": 0}, "on_each_pair's_order": {"agree": 1, "disagree": 0}}, "all methods": {"on_each_member's_sign": {"agree": 1, "disagree": 1}, "on_each_pair's_order": {"agree": 1, "disagree": 0}}, "r²SCAN+rVV10 against rev-vdW-DF2": {"on_each_member's_sign": {"agree": 2, "disagree": 0}, "on_each_pair's_order": {"agree": 1, "disagree": 0}, "mean_difference": -0.01, "mean_absolute_difference_as_percent_of_the_mean_size": 47.6, "mean_absolute_difference_in_changes_between_members_as_percent_of_their_mean_size": 47.6}, "optB88-vdW against rev-vdW-DF2": {"on_each_member's_sign": {"agree": 2, "disagree": 0}, "on_each_pair's_order": {"agree": 1, "disagree": 0}, "mean_difference": -0.02, "mean_absolute_difference_as_percent_of_the_mean_size": 9.5, "mean_absolute_difference_in_changes_between_members_as_percent_of_their_mean_size": 0.0}, "RPBE against rev-vdW-DF2": {"on_each_member's_sign": {"agree": 1, "disagree": 1}, "on_each_pair's_order": {"agree": 1, "disagree": 0}, "mean_difference": -0.59, "mean_absolute_difference_as_percent_of_the_mean_size": 281.0, "mean_absolute_difference_in_changes_between_members_as_percent_of_their_mean_size": 4.8}}}, {"quantity": "the barrier, as the rise from the reactants to the highest of them, the top and the products, in eV", "methods_and_checks": ["Plane-wave PAW DFT. rev-vdW-DF2 made the structures and vibrations, from starts that learned potentials proposed, and r²SCAN+rVV10, optB88-vdW and RPBE are single points on those structures. optB88-vdW is close kin to rev-vdW-DF2, so their agreement shows little, and RPBE has no dispersion, so it binds large fragments too weakly. A star marks what is adsorbed. Each fragment is alone in its cell on a clean face, where a film that grows is crowded and rough. Energies are electronic, with no zero-point energy unless they say so. Against 15 barriers of small molecules on Ru, Rh, Ir and NiAl, derived from measurements (three are those of functionals that match molecular beams, one of them RPBE), the mean absolute error was 0.41 eV (46% of the mean size) in rev-vdW-DF2, 0.50 (55%) in r²SCAN+rVV10, 0.35 (39%) in optB88-vdW and 0.16 (18%) in RPBE. On average rev-vdW-DF2 put the 7 from the gas 0.56 eV (77%) too low, the 5 splittings on the surface 0.29 eV (31%) too low and the 3 recombinations 0.28 eV (22%) too high. In rev-vdW-DF2, 29 differences between them of over 0.2 eV (0.87 on average) were 58% off, and 86% had the right sign. So rev-vdW-DF2 missed our pass mark (0.2 eV and 25%, with differences under 50% off and 85% right in sign). RPBE met it. Trends between faces are barely tested. No measured case had a halogen, a precursor or a large ligand, or was on Mo or a silicide. In all 26 whole reactions that were checked against tabulated enthalpies (of metal halides, carbonyls and RuO₄), all four methods put the way from the gaseous precursor to the film too far uphill, by a mean 1.6 to 1.9 eV a molecule (47% to 57% of the mean size). Their spread doesn't show this error, and how it's shared among the steps is unknown."], "members": [{"member": "Al₃Ti(110)", "note": "Ti(CH3)Cl2* has a moment in r²SCAN+rVV10 that differs from rev-vdW-DF2's by over 2 μB, so that energy may include the slab's own magnetism.", "rev-vdW-DF2": 0.86, "r²SCAN+rVV10": 0.87, "optB88-vdW": 0.84, "RPBE": 0.59}, {"member": "γ-TiAl(110)", "note": "Ti(CH3)Cl2* has a moment, but r²SCAN+rVV10 would make the whole slab a magnet. So that method ran without spin, and its energy includes rev-vdW-DF2's change with spin, of -0.01 eV. Ti(CH3)Cl2* has a moment in RPBE that differs from rev-vdW-DF2's by over 2 μB, so that energy may include the slab's own magnetism. ", "rev-vdW-DF2": 1.37, "r²SCAN+rVV10": 1.44, "optB88-vdW": 1.35, "RPBE": 1.14}], "agreement": {"margin": 0.05, "all methods but RPBE": {"on_each_member's_sign": {"agree": 2, "disagree": 0}, "on_each_pair's_order": {"agree": 1, "disagree": 0}}, "all methods": {"on_each_member's_sign": {"agree": 2, "disagree": 0}, "on_each_pair's_order": {"agree": 1, "disagree": 0}}, "r²SCAN+rVV10 against rev-vdW-DF2": {"on_each_member's_sign": {"agree": 2, "disagree": 0}, "on_each_pair's_order": {"agree": 1, "disagree": 0}, "mean_difference": 0.04, "mean_absolute_difference_as_percent_of_the_mean_size": 3.6, "mean_absolute_difference_in_changes_between_members_as_percent_of_their_mean_size": 11.8}, "optB88-vdW against rev-vdW-DF2": {"on_each_member's_sign": {"agree": 2, "disagree": 0}, "on_each_pair's_order": {"agree": 1, "disagree": 0}, "mean_difference": -0.02, "mean_absolute_difference_as_percent_of_the_mean_size": 1.8, "mean_absolute_difference_in_changes_between_members_as_percent_of_their_mean_size": 0.0}, "RPBE against rev-vdW-DF2": {"on_each_member's_sign": {"agree": 2, "disagree": 0}, "on_each_pair's_order": {"agree": 1, "disagree": 0}, "mean_difference": -0.25, "mean_absolute_difference_as_percent_of_the_mean_size": 22.4, "mean_absolute_difference_in_changes_between_members_as_percent_of_their_mean_size": 7.8}}}]}